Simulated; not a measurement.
{"formula": "AgRuF7", "space_group": "P2_1/c", "property": "effective masses", "method": {"name": "r²SCAN+rVV10 without spin–orbit coupling or phonons, as the bare bands' conductivity masses, averaged over each edge's carriers at 300 K", "program": "The DFT code and BoltzTraP2 26.3.1", "known_error": "We have no test on magnets, whose masses depend strongly on the functional."}, "notes": ["The layers lie in the bc plane.", "A carrier's mass is the harmonic mean over directions.", "The distance to the next band is the least at one k-point, among the states within 0.1 eV of the edge.", "The moments are held in their order, which a real crystal may have lost at 300 K. Another order, even of nearly the same energy, can halve or double a heavy mass.", "Values are capped at 50 mₑ. A heavier mass is only rough, and the interpolation's noise can make it far too light.", "Coordinates of k are in the reciprocal axes of the conventional cell.", "The remaining notes are on the crystal's structure and ground state.", "A non-collinear magnetic order, of which none was calculated, may be lower.", "Without a U, the gap in r²SCAN+rVV10 of a compound with moments on an open d shell can be several times too narrow.", "r²SCAN+rVV10 can choose the wrong magnetic order, or give one to a crystal that really has none."], "caution": "Some of these results are doubtful; see the notes after them.", "structure": {"cell": {"a": 8.362, "b": 5.349, "c": 11.865, "beta": 112.99}, "sites": [["Ag", "4e", 0.1552, 0.1882, 0.2215], ["Ru", "4e", 0.2868, 0.6943, 0.0563], ["F", "4e", 0.0251, 0.6212, 0.7349], ["F", "4e", 0.0486, 0.7438, 0.4973], ["F", "4e", 0.2741, 0.5267, 0.1957], ["F", "4e", 0.2443, 0.1023, 0.4713], ["F", "4e", 0.3238, -0.0036, 0.1491], ["F", "4e", 0.3053, 0.6311, 0.4294], ["F", "4e", 0.4761, 0.1359, 0.3781]], "relaxed_in": "r²SCAN+rVV10", "starting_structure": "a measured one from the Crystallography Open Database"}, "values": {"electron_mass_mₑ": 2.9, "electron_masses_by_direction_mₑ": {"along b": 0.98, "at 7° from a": "over 50", "at 7° from the normal to the ab plane": "over 50"}, "electron_mass_within_layers_mₑ": 1.9, "electron_density_of_states_mass_mₑ": 8.2, "effective_density_of_conduction_states_at_300_K_per_cm3": 5.9e+20, "conduction_bottom_at": "zone-boundary point k = (0, 0.5, 0)", "distance_to_the_next_conduction_band_of_its_spin_eV": 0.0, "hole_mass_mₑ": 2.5, "hole_masses_by_direction_mₑ": {"along b": 0.91, "along c": 12, "normal to the bc plane": 38}, "hole_mass_within_layers_mₑ": 1.7, "hole_density_of_states_mass_mₑ": 5.8, "effective_density_of_valence_states_at_300_K_per_cm3": 3.5e+20, "valence_top_at": "zone-boundary point k = (0, 0.5, 0)", "distance_to_the_next_valence_band_of_its_spin_eV": 0.0}, "ground_state": {"method": "r²SCAN+rVV10", "program": "dft", "energy_above_hull_meV_per_atom": 0, "magnetic_order": "antiferromagnetic"}, "notes_on_the_results": {"notes": ["Electrons, whose edge lies at the zone-boundary point k = (0, 0.5, 0): 0.98 mₑ along b, 91 at 7° from a and 620 at 7° from the normal to the ab plane, with a harmonic mean of 2.89. Within the layers the mass runs from 0.98 mₑ along b to 430 along c, with a harmonic mean of 1.95, or 1.91 with the heavier counted as 50. Their density-of-states mass, with all bands and valleys, is 8.18 mₑ. At the edge's own wavevector, the next band of its spin lies 0.01 eV higher. Among the states within 0.1 eV of the edge, that vertical distance falls to zero.", "The gap of these bands, 0.84 eV, is well under HSE06's, 2.67, so their edges may be other states than the real ones, or have other shapes.", "The remaining notes are on the crystal's structure and ground state.", "Its volume ends 6% smaller than in the measured structure from which it began. The calculation leaves out thermal and zero-point expansion.", "The ground state leaves out spin–orbit coupling, which is strong on Ru, and can change or remove the moments, and with them the order and any gap."]}, "run_times": {"this_property": ["r²SCAN+rVV10 single point with band energies, 8 runs (36 atoms, 96 k-points, spin-polarised): from 59 s (bands at 1 k-point) to 4.2 min (bands at 251 k-points) on 16 vCPUs (AMD EPYC), summing to 22 min.", "BoltzTraP2, band interpolation and Boltzmann transport (36 atoms, 16 bands, 368 irreducible k-points): 6 s on 4 vCPUs (AMD EPYC).", "Together these used 5.8 vCPU-hours."]}}